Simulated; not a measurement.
{"defect": "one of the stack's own Si–Si bonds", "place": "0.7 Å into the Si from interface 1, Si(001) under SiO₂", "stack": "SiO₂ on Si(001) (model 2)", "series": ["the bonds between two cations or two anions in one stack, in a stack of SiO₂ on Si(001) (model 2)"], "model": "The clean cell has 257 atoms and is 12.2 × 12.2 Å in the plane. It repeats 18 Å of Si and 12 Å of amorphous SiO₂, with no vacuum. In the plane the Si has r²SCAN's lattice constant (a = 5.444 Å). The film is one small, fully bonded network of about 2.2 g/cm³, which stands in for the glass. The channel's atoms with one, two and three bonds to O number 5, 4 and 3 at interface 1, and 3, 4 and 5 at interface 2. The cell is one of 48 networks that were annealed by switching bonds under a model of springs, with six H atoms on chosen sorts of site. The learned potential PET-MAD relaxed the lowest, and r²SCAN chose among eight for a low energy, a clean gap, a small field in the channel and a usual density. The cell was aged until 47 anneals and pushes with PET-MAD proposed nothing that r²SCAN put 0.01 eV lower. r²SCAN then relaxed its atoms and its period. A real interface has many local structures, and this is only one.", "method": "Plane-wave PAW DFT in our DFT code, with waves that fade out about a cutoff of 510 eV and end at 561, the one k-point (¼, ¼, ¼) and 0.01 eV of Gaussian smearing. The meta-GGA r²SCAN and the screened hybrid HSE06 each relaxed all the atoms, at a fixed lattice. The learned potential PET-MAD, which knows no charge, relaxed 44 starts near this site and proposed 10 forms. Rough neutral single points, and then the relaxed states' orbitals, suggested which charges could be stable with the Fermi level between about -1.6 and 2.7 eV on HSE06's scale below. No charge past ±4 was tried, nor past ±2 in a cell that differs from the clean one only by an O atom or an added H. r²SCAN relaxed the likeliest forms, and some that were built by rule, with the charge +2, +1 or 0. In each charge that it held, it also relaxed any new form among the lowest two that another learned potential found from those forms and 32 or more distortions. That search had two rounds, whose starts and forms are counted together, repeats included. The second had more and other distortions, and handed up to twice as many forms to r²SCAN. HSE06 relaxed the lowest of them and further starts, with the charge 0. Each charge's lowest state was then solved again, in every functional, with a free spin and a search for lower electronic states. A charge counts only if it stays at the defect. Its periodic images are removed by this study's own solution of Komsa and Pasquarello's model, with a Gaussian charge and a fitted dipole between layers of calculated permittivity, lined up at the far atoms. As a check, HSE06 relaxed each state again in a cell of twice the area, without that search. A layer's band edges are calculated apart, in the same functional on a k-mesh, and lined up by the potential at its inner atoms. They are the bulk material's, and lack a thin layer's confinement, though a monolayer's are those of the lone sheet. A crystal's have r²SCAN's shift from spin–orbit coupling, which nothing else has, and a glass's lie in the tails of its bands. No energy has vibrations or temperature.", "known_errors": "Against 10 measured levels of dangling bonds at Si and SiC under SiO₂, HSE06 was 0.58 eV off on average (28% of the gap). That failed our check, as it did no better between like cases than predicting no change. On Si its +1/0 levels were on average 0.31 eV too low (28%), and its 0/−1 levels 0.13 eV too high (12%). On SiC those of a C adatom over a second-layer C, which may not be the measured centre, were 2.01 eV too high (62%). Against 46 measured levels of main-group defects in bulk crystals, placed in the middle of such stacks' channels, HSE06 gave a value for 43, and was 0.13 eV off on average (7% of the gap). That missed our marks, but beat predicting no change between like cases. Against 24 measured levels of transition metals placed likewise, HSE06 was 0.18 eV off on average (13% of the gap). That passed our check. Against 9 measured levels in insulators, which are less surely assigned, HSE06 gave a value for 7, and was 0.54 eV off on average (8% of the insulator's calculated gap), mostly too low. That missed our marks, but beat predicting no change between like cases. Against 36 measured valence offsets at insulators, HSE06 was 0.73 eV off on average (36% of their size), mostly too low. That missed our marks, but beat predicting no change between like cases. HSE06's isotropic hyperfine couplings were a median of 22% from 9 measured ones. That missed our marks, but beat predicting no change between like cases. This stack's HSE06 barrier for holes from Si into amorphous SiO₂, as a mean over its interfaces, is 0.73 eV (16%) under the median of 4 laboratories' measurements. This stack's HSE06 barrier for electrons from the valence edge of Si into amorphous SiO₂, as a mean over its interfaces, is 0.51 eV (12%) under the median of 2 laboratories' measurements. A 4×4 k-mesh moved r²SCAN's formation energies of seven defects by up to 0.03 eV (about 1%) in a stack on Si that is 12 Å wide, and a Si vacancy's by 0.18 eV (about 5%) in one of 11 Å. The search for forms had one round unless the method says two, and it can miss a lower one, above all in a glass. After one round, a harder search put some charge over 0.1 eV lower in r²SCAN in 18 of 70 random defects, by 0.55 eV on average (19% of those formation energies) and up to 1.3. After two, a third round did so in 8 of 50 others, by 0.47 eV on average (23% of those formation energies) and up to 1.0. A state with fewer than two unpaired electrons had our DFT code's light search for lower electronic states, and its standard one lowered none of 180 such states. In 139 defects, VASP's r²SCAN levels on the same structures differed by 0.02 eV on average (0.8% of the first layer's HSE06 gap).", "notes": ["The clean stack has this site as it stands, so the formation energies are only those of charging or reshaping it.", "Other charges were tried only in r²SCAN, which gave none that HSE06 took up. This cell can't show a shallow level."], "conventions": "Edges, levels and orbitals count from each functional's own valence edge of Si, where that layer comes nearest to the defect. A formation energy has the Fermi level there. Atoms keep their numbers in the clean stack. The near atoms' places count from the defect's centre, with z across the layers. Each is at its periodic image nearest that, so a bond may cross the cell's edge. An IAO charge is an atom's charge in our DFT code's intrinsic atomic orbitals.", "the_site_in_the_clean_stack_in_HSE06": {"atoms": [{"atom": "Si128", "bonds_angstrom": ["O 1.649", "Si 2.311", "Si 2.331", "Si 2.358"], "bond_angles_degrees": [101.1, 101.2, 111.4, 112.5, 114.3, 117.0], "iao_charge": 0.49}, {"atom": "Si131", "bonds_angstrom": ["O 1.619", "O 1.636", "Si 2.311", "Si 2.415"], "bond_angles_degrees": [105.8, 106.7, 107.5, 110.3, 110.4, 115.9], "iao_charge": 1.05}]}, "band_edges_eV": {"HSE06": {"Si": {"valence": 0.0, "conduction": 1.13}, "amorphous SiO₂": {"valence": -3.76, "conduction": 3.71}}, "HISS": {"Si": {"valence": 0.0, "conduction": 1.41}, "amorphous SiO₂": {"valence": -4.24, "conduction": 4.3}}, "TASK": {"Si": {"valence": 0.0, "conduction": 1.0}, "amorphous SiO₂": {"valence": -3.48, "conduction": 5.02}}, "r²SCAN": {"Si": {"valence": 0.0, "conduction": 0.76}, "amorphous SiO₂": {"valence": -3.16, "conduction": 3.2}}, "G₀W₀ from HSE06, in the bulk crystal, on HSE06's scale, with no like correction to the defect's levels": {"known_error": "G₀W₀'s edges aren't shown to be better than the hybrids'. It has no vertex terms or vibrations, its gap of Si is 1.41 eV, or 26% over the 1.12 measured at room temperature, and a start from r²SCAN made seven crystals' gaps 6 to 15% narrower.", "Si": {"valence": -0.55, "conduction": 0.86}}}, "lowest held charges as the Fermi level rises through the gap of Si": {"HSE06": ["0"], "HISS": ["0"], "TASK": ["0"], "r²SCAN": ["0"]}, "charge_states": [{"charge": "0", "formation_energy_eV": {"HSE06": 0.0, "HISS": 0.0, "r²SCAN": 0.0}, "in_HSE06": {"net_spin_moment_mu_B": 0, "atoms": [{"atom": "Si128", "bonds_angstrom": {"O238": 1.65, "Si131": 2.311, "Si119": 2.331, "Si114": 2.358}, "bond_angles_degrees": [101.0, 101.2, 111.4, 112.5, 114.3, 117.0], "iao_charge": 0.49, "iao_charge_in_the_clean_stack": 0.49}, {"atom": "Si131", "bonds_angstrom": {"O191": 1.619, "O221": 1.636, "Si128": 2.311, "Si123": 2.415}, "bond_angles_degrees": [105.8, 106.7, 107.5, 110.2, 110.5, 115.8], "iao_charge": 1.05, "iao_charge_in_the_clean_stack": 1.05}], "distances_across_the_defect_angstrom": {"Si128–Si131": 2.31}, "largest_move_of_a_host_atom_angstrom": {"within 5 Å": 0.0, "beyond": 0.01}, "included_correction_for_periodic_images_eV": 0.0, "near_atoms_angstrom": {"Si131": [0.43, -0.73, 0.78], "Si128": [-0.43, 0.73, -0.78], "O221": [1.86, -0.13, 1.29], "O191": [-0.54, -0.79, 2.08], "O238": [-1.1, 2.1, -0.15], "Si114": [1.51, 1.23, -2.04], "Si123": [0.75, -2.82, -0.38], "Si119": [-2.24, -0.16, -1.94], "Si122": [3.24, 0.66, 0.96], "Si154": [-1.3, -0.98, 3.48], "Si104": [2.04, -0.71, -3.23], "Si5": [-1.73, 3.53, -0.6], "Si113": [2.62, -2.46, -1.76], "H132": [1.12, -3.95, 0.52], "Si110": [-1.61, -1.96, -3.27], "O255": [4.28, -0.41, 0.33], "Si102": [0.76, 2.99, -3.34], "Si109": [-2.94, 1.67, -3.26], "O219": [1.29, -3.73, 3.09]}}, "change of HSE06's formation energy in a cell of twice the area, eV": 0.0}], "charges_tried_and_not_held": {"r²SCAN": {"+2": "a hole lay in the stack's own filled states, wholly or in part", "+1": "a hole lay in the stack's own filled states, wholly or in part"}}, "run_times": ["r²SCAN relaxation in our DFT code, 8 runs (257 atoms): 65 to 332 s each on 16 vCPUs (AMD EPYC, Intel Xeon).", "search of the defect's forms with the learned potential PET-MAD, 2 runs (257 atoms): 313 to 497 s each on 16 vCPUs (AMD EPYC, Intel Xeon).", "r²SCAN single point with a search for lower states in our DFT code, 2 runs (257 atoms): 113 to 204 s each on 16 vCPUs (AMD EPYC, Intel Xeon).", "r²SCAN rough single points on the proposed forms in our DFT code, 4 runs (257 atoms): 25 to 117 s each on 16 vCPUs (AMD EPYC, Intel Xeon).", "relaxations with a learned potential, and not DFT, 2 runs (257 atoms): 5 to 11 s each on one shared H100.", "HSE06 relaxation in our DFT code, 3 runs (257 to 514 atoms): 19 to 34 s each on one H200.", "HSE06 single point with a search for lower states in our DFT code, 2 runs (257 atoms): 37 to 42 s each on one H200.", "HISS single point with a search for lower states in our DFT code, 2 runs (257 atoms): 46 to 55 s each on one H200.", "TASK single point with a search for lower states in our DFT code, 2 runs (257 atoms): 122 to 146 s each on 16 vCPUs (AMD EPYC).", "HSE06 relaxation in our DFT code (514 atoms): 777 s on 60 vCPUs (Intel Xeon)."]}